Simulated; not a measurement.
{"formula": "AgSn2(PO4)3", "space_group": "R-3c", "property": "refractive index and optical absorption", "method": {"name": "r²SCAN by independent particles, moved to HSE06's gap, without excitons, local fields, phonons or spin–orbit coupling", "program": "dft", "known_error": "In our tests on 54 crystals with direct gaps over 1.2 eV, it missed the refractive index measured below the gap by 3% on average, while Abbe numbers were about a quarter too high, and absorption near the edge was often only half the measured."}, "notes": ["The remaining notes are on the crystal's structure and ground state.", "r²SCAN puts Cu's and Ag's filled d levels too high, so such a compound's gap is typically 0.8 to 1.5 eV too narrow, and can close."], "caution": "Some of these results are doubtful; see the notes after them.", "structure": {"cell": {"a": 8.658, "c": 22.618}, "sites": [["Ag", "6b", 0, 0, 0], ["Sn", "12c", 0, 0, 0.147], ["P", "18e", 0.2915, 0, 0.25], ["O", "36f", 0.0232, 0.1899, 0.9114], ["O", "36f", 0.0275, 0.2089, 0.1942]], "relaxed_in": "r²SCAN", "starting_structure": "a calculated one from the Materials Cloud three-dimensional crystals database, as copied in the data set Massive Atomic Diversity"}, "values": {"refractive_index_at_long_wavelengths": 1.64, "electronic_permittivity": 2.68, "refractive_index_at_589_nm": 1.65, "refractive_index_at_589_nm_by_polarisation": {"across c": 1.64, "along c": 1.66}, "birefringence_at_long_wavelengths": 0.018, "birefringence_at_589_nm": 0.019, "abbe_number": 65, "onset_of_direct_absorption_at_1_per_μm_eV": 5.47, "onset_above_band_gap_eV": 1.06, "onset_of_direct_absorption_at_10_per_μm_eV": 7.27, "direct_absorption_at_589_nm_per_μm": 0, "efficiency_of_an_ideal_solar_cell_0.5_μm_thick_by_direct_absorption_percent": 0.0}, "ground_state": {"method": "r²SCAN", "program": "dft", "energy_above_hull_meV_per_atom": 0, "magnetic_order": "none"}, "notes_on_the_results": {"notes": ["Every transition is moved up by 1.35 eV, which makes the least direct gap 4.41 eV, as in HSE06. That is also its band gap.", "The transition across r²SCAN's least direct gap, at Γ, is forbidden or nearly so: its Kane energy 2|p|²/m is under 0.01 eV. The first transition at that point whose mean Kane energy is 1 eV or more lies 2.70 eV higher.", "Direct absorption that is under 1 per μm, but can still matter in a thick piece, begins at the least direct gap of 4.41 eV.", "Some polarisation reaches 1 per μm at 5.45 eV, and at 5.83 eV all of them do, a spread of 0.38 eV. By axis, it is first reached at 5.45 eV across c and 5.83 eV along c.", "Up to 11 eV, the mean ε₂, smoothed, has peaks of 1.5 at 8.3 eV, 1.4 at 9.6 eV and 1.5 at 10.2 eV.", "Spin–orbit coupling, which is left out, narrows the least direct gap by 0.08 eV, and may move the onsets by as much.", "The onsets share the error of HSE06's gap. In our tests on crystals other than halides to which it gave 4 to 6 eV, HSE06 missed 14 measured band gaps by 0.4 eV on average, nearly always too narrow, and 28 edges of absorption by as much, either way."]}, "run_times": {"this_property": ["HSE06 single point (36 atoms, 16 k-points): 23 s on 16 vCPUs (AMD EPYC).", "r²SCAN single point with independent-particle optics, 2 runs (36 atoms, 50 k-points): 33 s (1 k-point for the optics, 56 empty bands) and 34 min (106 empty bands) on 4 vCPUs.", "Together these used 2.4 vCPU-hours."]}}